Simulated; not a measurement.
{"formula": "HfTi2Te", "space_group": "Pnma", "property": "a calculation that gave no result", "of": {"calculation": "the spins' linear response", "settings": {"transition": "Curie", "functional": "r2SCAN"}}, "method": {"name": "the spins' linear response, for the crystal as relaxed in r²SCAN", "program": "dft"}, "caution": "The crystal's structure or ground state is in some doubt; see the notes after the results.", "structure": {"cell": {"a": 7.066, "b": 3.79, "c": 11.734}, "sites": [["Hf", "4c", 0.2376, 0.25, 0.1776], ["Ti", "4c", 0.3255, 0.25, 0.4881], ["Ti", "4c", 0.4604, 0.25, 0.9157], ["Te", "4c", 0.0759, 0.25, 0.8247]], "relaxed_in": "r²SCAN", "starting_structure": "a calculated one from the Alexandria database"}, "ground_state": {"method": "r²SCAN", "program": "dft", "energy_above_hull_meV_per_atom": 40, "magnetic_order": "ferrimagnetic", "kind_of_order_is_decided_in_this_method": false}, "notes_on_the_results": {"notes": ["The calculation in r²SCAN gave no ordering temperature. On the response's finer mesh some of its spins lose over half of their moment, which makes it another magnetic state, so there are no values.", "The remaining notes are on the crystal's structure and ground state.", "DFT often gives a metal weak moments that the real one lacks, so this one's may not be real."]}, "run_times": {"this_calculation": ["r²SCAN single point (16 atoms, 48 k-points, spin-polarised, light settings): 45 s on 4 vCPUs (Intel Xeon).", "r²SCAN single point with exchange couplings (16 atoms, 378 k-points, spin-polarised): 2.1 h on 16 vCPUs (Intel Xeon).", "Together these used 34 vCPU-hours."]}}